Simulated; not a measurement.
{"formula": "PdGeF6", "space_group": "R-3", "property": "lattice thermal conductivity", "of": {"temperature_K": 300}, "method": {"name": "the phonons' Boltzmann equation with three-phonon, four-phonon and isotope scattering but none by spins, and wave-like tunnelling between branches, on forces from r²SCAN", "program": "The DFT code, phono3py 4.13 and FourPhonon 1.3, with our own scripts for the force constants", "known_error": "In our test of r²SCAN near 300 K on 44 crystals that are bonded in three dimensions, it lay typically 13% above single crystals' measured values and 50% above polycrystals', and one in ten was off by a factor of 2. None of those was a metal or a magnet, or held hydrogen."}, "notes": ["The crystal is taken as perfectly ordered, and any mixing of its elements on one kind of site, as in a solid solution, would usually lower the conductivity, and greatly if their masses differ widely.", "The conductivity is a mean over directions, for the perfect lattice as it is at 0 K, whether or not that survives to this temperature.", "The force constants were fitted to the forces in 84 randomly displaced supercells, with Born charges found by perturbation theory with PBEsol+U, on the crystal as relaxed in that, with a U of 3.5 eV on Pd.", "The forces are those of the antiferromagnetic state that was calculated, at 0 K. Heat that the spins carry is left out, and so is their scattering of phonons. That scattering would lower the lattice's part, above all where the spins are disordered. In our test at 300 K, MnF₂, MnO and MnTe, and NiO and Fe₂O₃ with a U, came out at 0.7 to 1.4 times their measured conductivities, but Cr₂O₃ at 3.4 times.", "The strongest bonds set the cubic forces' share, which says little of a loosely held atom.", "The carriers' medians are weighted by the heat that each mode carries, and that of the free path needn't be the product of the other two. These medians follow whichever modes still carry the heat, so more scattering can raise them.", "Branches are counted from the lowest at each wavevector.", "The phonons' mesh has 1,089 wavevectors, and a listed mode's share of the heat is that of all its equivalent wavevectors together. The modes nearest Γ also stand for the longer waves that the mesh misses, so their shares, and those of the lowest frequencies, depend on the mesh.", "Tunnelling between branches is in the conductivity, and is left out of the shares of the heat and of the medians.", "The heat capacity and the diffusivity too are the vibrations' alone.", "Wavevectors q are in the reciprocal axes of the conventional cell.", "The remaining notes are on the crystal's structure and ground state.", "r²SCAN can choose the wrong magnetic order, or give one to a crystal that really has none."], "caution": "The crystal's structure or ground state is in some doubt; see the notes after the results.", "values": {"conductivity_W_per_m_K": 7.6, "conductivity_by_axis_W_per_m_K": {"a": 6.9, "b": 6.9, "c": 9.1}, "isotopically_pure_conductivity_W_per_m_K": 7.7, "conductivity_in_100_nm_grains_W_per_m_K": 4.8, "conductivity_by_axis_within_one_100_nm_grain_W_per_m_K": {"a": 4.4, "b": 4.4, "c": 5.7}, "frequency_below_which_heat_is_carried_in_100_nm_grains_cm-1": {"50%": 58, "90%": 132}, "percent_of_heat_by_the_lowest_three_branches_in_100_nm_grains": 86, "lattice_thermal_diffusivity_mm2_per_s": 2.8, "isochoric_heat_capacity_MJ_per_m3_K": 2.69, "heat_carriers": {"median_free_path_nm": 44, "median_speed_km_per_s": 3.1, "median_lifetime_ps": 14, "percent_of_heat_capacity_that_carries_half_the_heat": 1.0}, "frequency_below_which_heat_is_carried_cm-1": {"50%": 45, "90%": 93}, "percent_of_heat_by_frequency_cm-1": {"0 to 20": 10, "20 to 40": 35, "40 to 60": 23, "60 to 80": 18, "80 to 100": 6, "100 to 120": 1, "120 to 140": 2, "140 to 160": 1, "over 160": 4}, "percent_of_heat_by_branch": {"1": 43, "2": 34, "3": 15, "4": 2, "5": 1, "6": 1, "7 to 24": 5}, "modes_that_carry_the_most_heat": [{"branch": 1, "at": "q = (1/11, 0, 0)", "equivalent_wavevectors": 6, "frequency_cm-1": 14, "speed_km_per_s": 3.4, "lifetime_ps": 130, "percent_of_heat": 7.3}, {"branch": 2, "at": "q = (1/11, 0, 0)", "equivalent_wavevectors": 6, "frequency_cm-1": 21, "speed_km_per_s": 4.5, "lifetime_ps": 55, "percent_of_heat": 5.6}, {"branch": 3, "at": "q = (1/11, 0, 0)", "equivalent_wavevectors": 6, "frequency_cm-1": 28, "speed_km_per_s": 4.8, "lifetime_ps": 33, "percent_of_heat": 3.8}, {"branch": 2, "at": "q = (0, 1/11, 1/3)", "equivalent_wavevectors": 6, "frequency_cm-1": 25, "speed_km_per_s": 3.6, "lifetime_ps": 43, "percent_of_heat": 2.9}, {"branch": 1, "at": "q = (1/11, 1/11, 0)", "equivalent_wavevectors": 6, "frequency_cm-1": 21, "speed_km_per_s": 2.8, "lifetime_ps": 62, "percent_of_heat": 1.9}, {"branch": 1, "at": "q = (0, 1/11, 1/3)", "equivalent_wavevectors": 6, "frequency_cm-1": 18, "speed_km_per_s": 2.1, "lifetime_ps": 77, "percent_of_heat": 1.8}, {"branch": 2, "at": "q = (1/11, 0, 1/3)", "equivalent_wavevectors": 6, "frequency_cm-1": 36, "speed_km_per_s": 4.3, "lifetime_ps": 18, "percent_of_heat": 1.7}, {"branch": 1, "at": "q = (2/11, 0, 0)", "equivalent_wavevectors": 6, "frequency_cm-1": 27, "speed_km_per_s": 3.2, "lifetime_ps": 40, "percent_of_heat": 1.6}], "heat_capacity_weighted_anharmonic_linewidth_percent_of_frequency": 2.3, "cubic_forces_at_classical_thermal_displacements_percent_of_harmonic": 18, "four_phonon_percent_of_heat_carrying_phonons_scattering": 15, "tunnelling_percent_of_conductivity": 3}, "structure": {"cell": {"a": 5.009, "c": 13.786}, "sites": [["Pd", "3a", 0, 0, 0], ["Ge", "3b", 0, 0, 0.5], ["F", "18f", -0.0012, 0.2935, 0.5754]], "relaxed_in": "r²SCAN", "starting_structure": "a calculated one, made by putting other elements into a structure from the Materials Project or the Crystallography Open Database and relaxing it with the learned potential PET-OMat"}, "ground_state": {"method": "r²SCAN", "program": "dft", "energy_above_hull_meV_per_atom": 0, "magnetic_order": "antiferromagnetic"}, "notes_on_the_results": {"notes": ["The conductivity would be 17% higher without four-phonon scattering, and 1% higher in the relaxation-time approximation.", "Our own correction for the longest sound waves, which phono3py's mesh samples poorly, gives 12% of the conductivity.", "The grains' walls are taken to scatter every phonon. The conductivity in grains includes 0.24 W/(m K) of tunnelling, which was calculated again with the walls' scattering added to the modes' widths. The values by axis within one grain include tunnelling.", "Tunnelling isn't calculated again for the mean values without four-phonon scattering and with one isotope of each element, but is held at 0.25 W/(m K).", "By the fitted force constants, the lowest optical mode at Γ is 137 cm⁻¹, with 100% of its kinetic energy on F; and the lowest mode of the waves that double the cell, at q = (0, 1/2, 1), is 68 cm⁻¹, with 46% of its kinetic energy on Pd, 30% on F and 25% on Ge. A mode can be low because its atoms are heavy, so these shares needn't show which atom is held most loosely.", "A separate calculation of its harmonic spectrum, by frozen waves, found no imaginary mode at its own wavevectors.", "The remaining notes are on the crystal's structure and ground state.", "Without a U, the gap in r²SCAN of a compound with moments on an open d shell can be several times too narrow."]}, "run_times": {"this_property": ["Drawing of randomly displaced supercells: 3 s on 4 vCPUs (Intel Xeon).", "r²SCAN single point, 88 runs (spin-polarised): from 10 s (48 atoms, 6 k-points) to 38 s (80 atoms, 6 k-points) on 16 vCPUs (AMD EPYC), summing to 28 min.", "PBEsol+U single point (16 atoms, 49 k-points, spin-polarised): 8 s on 4 vCPUs (AMD EPYC).", "PBEsol+U single point (16 atoms, 242 k-points, spin-polarised): 7 s on 16 vCPUs (AMD EPYC).", "PBEsol+U relaxation (16 atoms, 49 k-points, spin-polarised, 7 steps): 8 s on 16 vCPUs (AMD EPYC).", "PBEsol+U single point with band energies, 2 runs (16 atoms, 242 k-points, spin-polarised): 8 s (bands at 14 k-points) and 11 s (bands at 48 k-points) on 16 vCPUs (AMD EPYC).", "PBEsol+U DFPT permittivity and Born charges with their ground state (16 atoms, 81 k-points, further k-points of its own for the field's response, spin-polarised): 19 s on 16 vCPUs (AMD EPYC).", "phono3py and FourPhonon, phonon Boltzmann transport with three-phonon scattering and randomly sampled four-phonon processes, after a fit of force constants to given forces (8 atoms, 1,089 three-phonon q-points): 3.5 min on 16 vCPUs (AMD EPYC).", "Together these used 8.6 vCPU-hours."]}}